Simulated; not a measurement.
{"title": "Next cycle's ligand exchange, on α-cristobalite SiO₂(101) with 4.9 single silanols per nm²: first BCl₃ binds at O–H and loses Cl as HCl; then H₂O replaces the grafted group's Cl with OH, releasing HCl (twice); and in this step Zr(NMe₂)₄ binds at the grafted group's O–H and loses NMe₂ as HNMe₂", "sort": "next cycle's ligand exchange", "process": "Steps of this sort occur in a precursor's half-cycle of atomic layer deposition. These molecules and this surface are one of many combinations that were calculated for comparison, and need not be a working process.", "equation": "B–O–H* + Zr(NMe₂)₄ → B–O–Zr(NMe₂)₃* + HNMe₂", "notation": "A star marks what is bound to the surface. The atoms before a grafted atom count the surface's hydrogens that its ligands have taken, and it may be bonded to more. NMe₂ is dimethylamido.", "surface": "α-cristobalite SiO₂(101) with 4.9 single silanols per nm², carrying the product of O–H* + BCl₃ → O–BCl₂* + HCl, and then of O–BCl₂* + H₂O → O–BCl(OH)* + HCl, and then of O–BCl(OH)* + H₂O → O–B(OH)₂* + HCl. Its B atom is bonded to one O of the face's own", "molecules": ["BCl₃, boron trichloride", "H₂O, water", "Zr(NMe₂)₄, tetrakis(dimethylamido)zirconium (TDMAZ)", "HNMe₂, dimethylamine"], "series": [{"series": "on α-cristobalite SiO₂(101) with 4.9 single silanols per nm²: first BCl₃ binds at O–H and loses Cl as HCl; then H₂O replaces the grafted group's Cl with OH, releasing HCl (twice); and in this step M(NMe₂)₄ binds at the grafted group's O–H and loses NMe₂ as HNMe₂", "what_changes": "the central atom M", "here": "Zr"}, {"series": "on α-cristobalite SiO₂(101) with 4.9 single silanols per nm²: first BCl₃ binds at O–H and loses Cl as HCl; then H₂O replaces the grafted group's Cl with OH, releasing HCl (twice); and in this step ZrL₄ binds at the grafted group's O–H and loses L as HL", "what_changes": "the ligand L", "here": "NMe₂"}, {"series": "on α-cristobalite SiO₂(101) with 4.9 single silanols per nm², at a grafted M–OH: Zr(NMe₂)₄ binds at O–H and loses NMe₂ as HNMe₂", "what_changes": "the hydroxide or amide that is grafted beneath", "here": "B(OH)₂"}], "method": {"slab": "The slab was cut from the bulk crystal, with two sheets of tetrahedra. Its lowest layers are held at the bulk's places, and their cut bonds are capped with H. Its top was annealed with the learned potential PET-MAD-S 1.6, and r²SCAN+rVV10 then chose among several forms. The cell has r²SCAN+rVV10's own lattice constants. For this record DFT relaxed all but the 40 held atoms of the slab's 116 (BSi₃₂H₁₇O₆₆), in a periodic cell of 12.86 by 12.86 Å at 99° (1.63 nm²) that is 30 Å high. Any DFT that went into making the slab beforehand, as for its lattice constants, was done in our DFT code, another plane-wave PAW code.", "dft": "Plane-wave PAW DFT in VASP 6.6.1, with a cutoff of 500 eV, the Γ point alone, Gaussian smearing of 0.01 eV and a dipole correction. Each gas is one molecule in a box, at the same cutoff. The PAW datasets are VASP's B_GW, C_GW_new, H_GW, N_GW_new, O_GW_new, Si and Zr_sv_GW, whose projectors are applied in real space on slabs. Structures were converged on r²SCAN+rVV10's own forces, to 0.03 eV/Å unless a doubt says otherwise, by our optimiser, in which a learned potential only chooses the next point. Each energy is then a single point from a fresh start, with its total moment held at a whole number. Where a closed shell on a slab had orbitals that polarise easily, or a narrow gap, a start with opposed moments was tried too, and a triplet if that won, if the gap was narrow or, in r²SCAN+rVV10, if one atom had filled and empty levels close together. A molecule with a small gap was tried at other total moments. Other methods began from r²SCAN+rVV10's moments, and on a slab kept an open shell's total. The lowest state is given, and that search can miss a lower one. The values in HSE06-D3(BJ), rev-vdW-DF2 and RPBE are such single points on r²SCAN+rVV10's structures, and not those methods' own minima or saddles. RPBE has no dispersion term, so can put a state that dispersion binds, as it does a large adsorbed molecule, far too high. Short launches in RPBE start each run, seed its spins, and print the charges of r²SCAN+rVV10's orbitals, which they then hold still. Their energies and forces, of which VASP can warn, aren't used.", "search": "Paths were searched with the potential PET-MAD (PET-MAD-S 1.6, learned from r²SCAN without spin), with D3(BJ) added. From 6 choices of reacting atoms it relaxed 270 poses with the bonds half made, tried to climb from 34 of them to saddles, and drove the bonds from 20 other starts, and found 37 paths, repeats included. The choices were of these sorts: at an OH bonded to one B, with that group's own hydrogen; at an OH bonded to one B, with the proton of a neighbour, an OH bonded to one B. A second learned potential made 184 further searches for saddles and relaxed 200 poses of the adsorbed gas. The path that is given began as the second potential's proposal. 8 of the lowest paths were then tried in DFT. The record gives one that runs downhill from the gas if there is one, and otherwise the lowest, preferring those without side reactions. Each saddle has a negative curvature in DFT, and was followed down on both sides. A lower path, or another reaction altogether, may exist. Any barrier between the gas and the path's start wasn't searched for in DFT.", "clusters": "A value “on a cluster” is the slab's in HSE06-D3(BJ), plus the named method's less HSE06-D3(BJ)'s on C8H27BN4O3Zr, which is cut from each structure around the reacting atoms, with H on its 1 cut bonds. A gas is its own cluster. Those runs are PySCF's, all-electron and scalar-relativistic (X2C), with density fitting and no counterpoise correction. The functionals are in x2c-TZVPPall with added diffuse functions, and the VV10 and rVV10 terms are evaluated on densities that were converged without them. Whatever the cluster leaves out, such as most of a molecule's binding by dispersion, stays the hybrid's. As a test of the cut, the change from r²SCAN+rVV10 to HSE06-D3(BJ) in the barrier differs by 0.00 eV between cluster and slab, or 1% of that value. In six other cases, ωB97M-V's values on a cluster lay a mean 0.07 eV (6%) from its values on the whole slab in our DFT code, mostly binding more, and 0.19 eV (25%) for one adsorption.", "zero_point_terms": "They are harmonic, from the vibrations of 16 atoms at and around the reacting bonds, with all the others held. Each is for r²SCAN+rVV10's own states, and needn't suit a method whose value is between others. None is given for a value whose free molecule isn't wholly among those atoms. DFT's are from central differences of 0.03 Å, which soften the turning of an X–H, so that a free H₂'s or HF's reads up to about 200i cm⁻¹. "}, "known_errors": ["This sort of step missed our check against measurements. Against 4 measured apparent activation energies, of silanes with silica's OH and of water with Al–CH₃, with zero-point terms added, r²SCAN+rVV10 was off by 0.27 eV on average (31% of their mean size), and too low in 2. On the same structures the error was 0.26 eV (30%) in HSE06-D3(BJ), 0.28 eV (33%) in rev-vdW-DF2, 0.48 eV (56%) in RPBE. Of 5 differences over 0.3 eV between those cases, r²SCAN+rVV10 had the right sign in 3, and was off by 0.45 eV (55%) on average. One reference was measured in supercritical CO₂, and one is our slope through two measured rates. No barrier of a metal precursor, or on a nitride, was checked. As a rough test of energies, one molecule's ligand exchanges in r²SCAN+rVV10 released this share of a whole cycle's measured heat, which includes the film's condensation: 72% for Al₂O₃. These checks, and any counts of repeated searches, are from calculations in our DFT code, another code. On our DFT code's structures for 81 cases, VASP's barriers and energies differed from that code's by a mean 0.016 eV in r²SCAN+rVV10 (1.4% of their mean size), by 0.009 eV or less in HSE06-D3(BJ) and RPBE (under 1%), and by 0.031 eV in rev-vdW-DF2 (3%). In the 38 quickest of 64 cases that were repeated whole, r²SCAN+rVV10's values differed by a median 0.013 eV (1%). But three of those searches ended with another path or site, and had values up to fourfold, or 1.5 eV, apart.", "In 97 random steps of this kind, searched with one potential, a second search with twice the tries found a path more than 0.1 eV lower, or one with no barrier, in 16, where barriers averaged 0.9 eV. Three slower ones hadn't ended, and neither search can find a mechanism that wasn't among its routes.", "In our DFT code, a finer k-mesh moved barriers and reaction energies by under 0.01 eV on average (under 1%), and by 0.17 eV at most.", "Energies are electronic ones, extrapolated to no smearing, with no zero-point, thermal or entropy terms and no spin–orbit coupling. They hold for this slab and coverage, and the slab's size wasn't varied for this case."], "doubts": ["Some of these results are doubtful; see the notes after them."], "reacting_bonds": {"site_and_mechanism": "at an OH bonded to one B, with that group's own hydrogen", "bonds_to_form": ["H116–N128", "Zr117–O115"], "bonds_to_break": ["O115–H116"], "bonds_free_to_break_or_stay": ["Zr117–N128"]}, "outcome": "One saddle was found on the path. The path's largest rise is from the path's end to the products apart.", "values": [{"quantity": "barrier", "definition": "The energy of the saddle less that of the adsorbed complex. The path itself starts 0.20 eV above the latter, and no barrier between those two was calculated.", "eV": {"r²SCAN+rVV10": 0.49, "HSE06-D3(BJ)": 0.54, "rev-vdW-DF2": 0.47, "RPBE": 0.61, "ωB97M-V on a cluster": 0.63}, "agreement": "The slab's 3 methods with dispersion span 0.07 eV, or 14% of r²SCAN+rVV10's value.", "zero_point_term_to_add_eV": {"r²SCAN+rVV10": -0.1}}, {"quantity": "saddle's energy from the gas", "definition": "The energy of the saddle less that of the reactants apart. It's negative where the saddle lies below the gas's level.", "eV": {"r²SCAN+rVV10": -1.52, "HSE06-D3(BJ)": -1.39, "rev-vdW-DF2": -1.37, "RPBE": 0.32, "ωB97M-V on a cluster": -1.56}, "agreement": "The slab's 3 methods with dispersion agree on the sign, and span 0.15 eV, or 10% of r²SCAN+rVV10's value. RPBE, without dispersion, has the opposite sign to r²SCAN+rVV10."}, {"quantity": "reverse barrier", "definition": "The energy of the saddle less that of the path's end.", "eV": {"r²SCAN+rVV10": 1.29, "HSE06-D3(BJ)": 1.4, "rev-vdW-DF2": 1.29, "RPBE": 1.21, "ωB97M-V on a cluster": 1.42}, "agreement": "The slab's 3 methods with dispersion span 0.11 eV, or 9% of r²SCAN+rVV10's value.", "zero_point_term_to_add_eV": {"r²SCAN+rVV10": -0.16}}, {"quantity": "largest rise", "definition": "Each method's own largest rise from one state to a later one, between the reactants and the products, among the states that it calculated. In r²SCAN+rVV10 it's from the path's end to the products apart.", "eV": {"r²SCAN+rVV10": 1.78, "HSE06-D3(BJ)": 1.7, "rev-vdW-DF2": 1.69, "RPBE": 0.78, "ωB97M-V on a cluster": 1.8}, "agreement": "The slab's 3 methods with dispersion span 0.09 eV, or 5% of r²SCAN+rVV10's value.", "zero_point_term_to_add_eV": {"r²SCAN+rVV10": -0.09}}, {"quantity": "adsorption energy", "definition": "The energy of the adsorbed complex less that of the reactants apart. It's negative where the gas binds, before it reacts. Only places near the reacting sites were searched.", "eV": {"r²SCAN+rVV10": -2.0, "HSE06-D3(BJ)": -1.93, "rev-vdW-DF2": -1.84, "RPBE": -0.29, "ωB97M-V on a cluster": -2.18}, "agreement": "The slab's 3 methods with dispersion agree on the sign, and span 0.16 eV, or 8% of r²SCAN+rVV10's value. RPBE, without dispersion, has the same sign as r²SCAN+rVV10."}, {"quantity": "reaction energy", "definition": "The energy of the products apart less that of the reactants apart. It's negative where the step releases energy. The surface after was relaxed from this path's end, and may not be in its lowest form.", "eV": {"r²SCAN+rVV10": -1.02, "HSE06-D3(BJ)": -1.08, "rev-vdW-DF2": -0.97, "RPBE": -0.1, "ωB97M-V on a cluster": -1.18}, "agreement": "The slab's 3 methods with dispersion agree on the sign, and span 0.11 eV, or 11% of r²SCAN+rVV10's value. RPBE, without dispersion, has the same sign as r²SCAN+rVV10."}, {"quantity": "reaction energy to the lowest product found", "definition": "The same equation's energy, to the lowest product of a separate search over sites and conformers, which a learned potential proposed and DFT relaxed. No path to that product was calculated. This case's series take this value. Its route or site, before it relaxed: at an OH bonded to one B, with that group's own hydrogen. In it O115 is bonded to B111 and Zr117; Zr117 is bonded to N137, N119, N146, O115 and O97.", "eV": {"r²SCAN+rVV10": -1.49, "HSE06-D3(BJ)": -1.51, "rev-vdW-DF2": -1.34, "RPBE": -0.38}, "agreement": "The slab's 3 methods with dispersion agree on the sign, and span 0.17 eV, or 11% of r²SCAN+rVV10's value. RPBE, without dispersion, has the same sign as r²SCAN+rVV10."}, {"quantity": "reaction energy before anything leaves", "definition": "The energy of the path's end less that of the reactants apart.", "eV": {"r²SCAN+rVV10": -2.81, "HSE06-D3(BJ)": -2.79, "rev-vdW-DF2": -2.66, "RPBE": -0.88, "ωB97M-V on a cluster": -2.98}, "agreement": "The slab's 3 methods with dispersion agree on the sign, and span 0.15 eV, or 5% of r²SCAN+rVV10's value. RPBE, without dispersion, has the same sign as r²SCAN+rVV10."}, {"quantity": "desorption energy of what leaves", "definition": "The energy of the products apart less that of the path's end. It includes the surface's relaxation afterwards, and no barrier to it was searched for.", "eV": {"r²SCAN+rVV10": 1.78, "HSE06-D3(BJ)": 1.7, "rev-vdW-DF2": 1.69, "RPBE": 0.78, "ωB97M-V on a cluster": 1.8}, "agreement": "The slab's 3 methods with dispersion agree on the sign, and span 0.09 eV, or 5% of r²SCAN+rVV10's value. RPBE, without dispersion, has the same sign as r²SCAN+rVV10.", "zero_point_term_to_add_eV": {"r²SCAN+rVV10": -0.09}}], "rate_constants": {"about": "log₁₀ of rates in s⁻¹ over one saddle at one site, by harmonic transition-state theory. Each takes its method's energies, and r²SCAN+rVV10's quantum vibrations of the atoms that the zero-point terms cover, with those under 50 cm⁻¹ raised to that. The spread is that of the methods with dispersion. It isn't the whole error, since tunnelling, other paths, anharmonic motion and the other atoms' entropy are left out. None is given where a barrier is too low for the theory, or from a molecule that the method binds by under 3kT. They haven't been checked against measurements, and aren't rates of growth or etching.", "tables": [{"of": "From the adsorbed complex over the saddle. The molecule can desorb instead, so this doesn't rank gases by how readily they react. The products lie above this saddle, so the whole step can be far slower.", "rates": [{"celsius": 100, "log10_per_second": {"r²SCAN+rVV10": 7.0, "HSE06-D3(BJ)": 6.2, "rev-vdW-DF2": 7.3, "RPBE": 5.3, "ωB97M-V on a cluster": 5.1}, "spread_in_decades": 2.2}, {"celsius": 200, "log10_per_second": {"r²SCAN+rVV10": 8.1, "HSE06-D3(BJ)": 7.5, "rev-vdW-DF2": 8.3, "RPBE": 6.8, "ωB97M-V on a cluster": 6.6}, "spread_in_decades": 1.7}, {"celsius": 300, "log10_per_second": {"r²SCAN+rVV10": 8.9, "HSE06-D3(BJ)": 8.4, "rev-vdW-DF2": 9.0, "RPBE": 7.8, "ωB97M-V on a cluster": 7.6}, "spread_in_decades": 1.4}, {"celsius": 400, "log10_per_second": {"r²SCAN+rVV10": 9.4, "HSE06-D3(BJ)": 9.0, "rev-vdW-DF2": 9.5, "RPBE": 8.4, "ωB97M-V on a cluster": 8.3}, "spread_in_decades": 1.2}]}, {"of": "Backwards from the path's end over the saddle. The molecule can desorb instead, so this doesn't rank gases by how readily they react.", "rates": [{"celsius": 100, "log10_per_second": {"r²SCAN+rVV10": -3.0, "HSE06-D3(BJ)": -4.5, "rev-vdW-DF2": -2.9, "RPBE": -1.9, "ωB97M-V on a cluster": -4.8}, "spread_in_decades": 1.9}, {"celsius": 200, "log10_per_second": {"r²SCAN+rVV10": 0.3, "HSE06-D3(BJ)": -0.9, "rev-vdW-DF2": 0.3, "RPBE": 1.2, "ωB97M-V on a cluster": -1.1}, "spread_in_decades": 1.4}, {"celsius": 300, "log10_per_second": {"r²SCAN+rVV10": 2.4, "HSE06-D3(BJ)": 1.4, "rev-vdW-DF2": 2.4, "RPBE": 3.1, "ωB97M-V on a cluster": 1.2}, "spread_in_decades": 1.2}, {"celsius": 400, "log10_per_second": {"r²SCAN+rVV10": 3.9, "HSE06-D3(BJ)": 3.1, "rev-vdW-DF2": 3.9, "RPBE": 4.5, "ωB97M-V on a cluster": 2.9}, "spread_in_decades": 1.0}]}]}, "notes": ["In the potential, 2 of the 37 paths that were found reached the product with no saddle.", "HSE06-D3(BJ)'s exact exchange is on VASP's coarser grid (PRECFOCK = Fast). "], "states": {"about": "All of these are r²SCAN+rVV10's, unless a key names another method. An atom's number is its place in the cell, and a bonded neighbour is any atom within about 1.3 times the sum of the covalent radii, which at a saddle can be a mere contact. Energies count from the surface before the step, with any arriving gas far away. An imaginary wavenumber is from DFT's curvature along a direction that the optimiser's model gave, so its size is roughly a lower limit. Stiff vibrations are the harmonic ones above 1300 cm⁻¹, of the atoms around the reacting bonds alone. A slab's gap and edges are those of the whole thin slab at its k-points, surface states and underside included, so they aren't the material's own. Where a molecule has no bound empty level, its LUMO is a state of its box. The dipole is the whole cell's, and is positive where its positive end is on top. Bader's charges are from VASP's smooth valence density, in basins that critic2 found, and in tests lay up to 0.23 e from those of our DFT code (about 6% of Si's, and 10% of H's). ", "in_order": [{"state": "the surface before the step", "is": "a minimum", "lengths_Å": {"O115–H116": 0.97}, "stiff_vibrations_per_cm": [1313, 3730], "bonded_neighbours_Å": {"O115": "H116 0.97, B111 1.37", "H116": "O115 0.97"}, "bader_charges_e": {"O115": -1.44, "H116": 0.66}, "gap_eV": {"r²SCAN+rVV10": 6.63, "HSE06-D3(BJ)": 7.7}, "band_edges_from_the_vacuum_eV": {"r²SCAN+rVV10": {"highest_filled": -8.05, "lowest_empty": -1.42}, "HSE06-D3(BJ)": {"highest_filled": -8.99, "lowest_empty": -1.28}}, "dipole_e_Å": 0.03}, {"state": "the arriving gas", "is": "a molecule of ZrC₈H₂₄N₄", "lengths_Å": {"Zr117–N128": 2.06}, "bonded_neighbours_Å": {"Zr117": "N137 2.06, N119 2.06, N146 2.06, N128 2.06", "N128": "C127 1.44, C129 1.45, Zr117 2.06"}, "bader_charges_e": {"Zr117": 2.34, "N128": -1.32}, "homo_lumo_gap_eV": {"r²SCAN+rVV10": 4.11, "HSE06-D3(BJ)": 4.74}}, {"state": "the adsorbed complex", "is": "a minimum off the path, the lowest that was found with the gas whole, which may lie at another site", "energy_eV": -2.0, "lengths_Å": {"Zr117–N128": 2.05, "N137–B111": 1.54, "Zr117–B111": 2.67}, "bonded_neighbours_Å": {"B111": "O98 1.41, O112 1.50, O115 1.50, N137 1.54", "Zr117": "N146 2.05, N128 2.05, N119 2.05, N137 2.42, O112 2.47, O115 2.48", "N128": "C127 1.45, C129 1.45, Zr117 2.05", "N137": "C136 1.47, C138 1.47, B111 1.54, Zr117 2.42"}, "bader_charges_e": {"B111": 2.37, "Zr117": 2.38, "N128": -1.28, "N137": -1.46, "sum over the atoms from the gas": 0.08}, "gap_eV": {"r²SCAN+rVV10": 3.79, "HSE06-D3(BJ)": 4.55}, "dipole_e_Å": 0.31, "other_bonds_since_the_reactants": "B111–N137 and O112–Zr117 formed"}, {"state": "the path's start", "is": "a minimum", "energy_eV": -1.8, "lengths_Å": {"H116–N128": 2.0, "Zr117–O115": 3.29, "O115–H116": 0.98, "Zr117–N128": 2.07}, "other_bonds_since_the_reactants": "B111–N146 and O112–Zr117 formed"}, {"state": "the saddle", "is": "a saddle", "energy_eV": -1.52, "lengths_Å": {"H116–N128": 1.38, "Zr117–O115": 2.52, "O115–H116": 1.16, "Zr117–N128": 2.19}, "angles_deg": {"O115–H116–N128": 154, "Zr117–N128–H116": 74, "H116–O115–Zr117": 63, "N128–Zr117–O115": 63}, "imaginary_wavenumber_per_cm": 859, "bonded_neighbours_Å": {"O115": "H116 1.16, B111 1.46, Zr117 2.52", "H116": "O115 1.16, Zr117 2.25", "Zr117": "N119 2.02, N137 2.05, N128 2.19, N146 2.35, H116 2.25, O112 2.29, O115 2.52, B111 2.59, C118 2.76", "N128": "C127 1.46, C129 1.46, Zr117 2.19"}, "bader_charges_e": {"O115": -1.46, "H116": 0.56, "Zr117": 2.39, "N128": -1.3}, "gap_eV": {"r²SCAN+rVV10": 4.2, "HSE06-D3(BJ)": 5.07}, "dipole_e_Å": 1.01, "other_bonds_since_the_reactants": "B111–N146 and O112–Zr117 formed"}, {"state": "the path's end", "is": "a minimum", "energy_eV": -2.81, "lengths_Å": {"H116–N128": 1.02, "Zr117–O115": 2.02, "O115–H116": 2.66, "Zr117–N128": 2.41}, "bonded_neighbours_Å": {"O115": "B111 1.50, Zr117 2.02", "H116": "N128 1.02", "Zr117": "O115 2.02, N137 2.04, N119 2.04, N146 2.32, N128 2.41", "N128": "H116 1.02, C127 1.48, C129 1.48, Zr117 2.41"}, "bader_charges_e": {"O115": -1.42, "H116": 0.49, "Zr117": 2.4, "N128": -1.24}, "gap_eV": {"r²SCAN+rVV10": 4.29, "HSE06-D3(BJ)": 5.1}, "dipole_e_Å": 1.02, "other_bonds_since_the_reactants": "B111–N146 formed"}, {"state": "the surface after the step", "is": "a minimum", "lengths_Å": {"Zr117–O115": 1.96}, "bonded_neighbours_Å": {"O115": "B111 1.53, Zr117 1.96", "Zr117": "O115 1.96, N119 2.03, N137 2.03, N146 2.23, B111 2.62"}, "bader_charges_e": {"O115": -1.39, "Zr117": 2.36}, "gap_eV": {"r²SCAN+rVV10": 3.65, "HSE06-D3(BJ)": 4.56}, "band_edges_from_the_vacuum_eV": {"r²SCAN+rVV10": {"highest_filled": -5.36, "lowest_empty": -1.71}, "HSE06-D3(BJ)": {"highest_filled": -5.99, "lowest_empty": -1.43}}, "dipole_e_Å": 1.08, "other_bonds_since_the_reactants": "B111–N146 formed"}, {"state": "the leaving gas", "is": "a molecule of C₂H₇N", "lengths_Å": {"H116–N128": 1.01}, "bonded_neighbours_Å": {"H116": "N128 1.01", "N128": "H116 1.01, C129 1.45, C127 1.45"}, "bader_charges_e": {"H116": 0.39, "N128": -1.14}, "homo_lumo_gap_eV": {"r²SCAN+rVV10": 5.13, "HSE06-D3(BJ)": 5.61}}]}, "structures": {"about": "Positions in Å of the reacting groups and the atoms that hold them, with the vacuum along +z. The slab is periodic in its plane, so two bonded atoms may be printed a cell apart. The minima and saddles are r²SCAN+rVV10's.", "the path's start": "B111 1.95 11.04 14.97; O112 2.49 12.37 15.50; O115 3.01 10.03 14.97; H116 3.26 9.85 15.90; Zr117 2.31 11.73 17.69; C118 4.04 13.33 19.19; N119 3.38 13.44 17.90; C120 3.80 14.61 17.16; H121 5.14 13.30 19.09; H122 3.79 14.17 19.86; H123 3.74 12.41 19.71; H124 3.61 15.53 17.73; H125 3.24 14.69 16.22; H126 4.87 14.58 16.93; C127 3.28 8.83 18.43; N128 3.60 10.12 17.85; C129 5.04 10.27 17.64; H130 3.79 8.68 19.40; H131 2.21 8.73 18.60; H132 3.59 8.00 17.77; H133 5.27 11.24 17.19; H134 5.43 9.49 16.96; H135 5.60 10.18 18.58; C136 0.62 12.95 20.04; N137 0.93 11.80 19.22; C138 0.06 10.69 19.53; H139 1.27 13.79 19.80; H140 0.74 12.72 21.11; H141 -0.42 13.28 19.90; H142 0.28 9.82 18.90; H143 0.17 10.37 20.58; H144 -1.00 10.94 19.38; C145 -0.28 11.65 15.98; N146 0.90 10.76 16.10; C147 0.42 9.37 16.09; H148 0.04 12.70 15.98; H149 -0.82 11.46 15.05; H150 -0.95 11.49 16.83; H151 1.25 8.67 16.24; H152 -0.33 9.21 16.87; H153 -0.04 9.13 15.12", "the saddle": "B111 1.92 11.08 14.95; O112 2.44 12.43 15.51; O115 3.05 10.15 15.09; H116 3.13 9.42 15.99; Zr117 2.79 11.15 17.38; C118 5.16 11.81 18.63; N119 4.35 12.43 17.59; C120 4.93 13.63 17.05; H121 6.15 11.50 18.25; H122 5.31 12.49 19.48; H123 4.67 10.91 19.03; H124 5.17 14.35 17.84; H125 4.24 14.11 16.36; H126 5.86 13.41 16.50; C127 2.76 8.00 17.96; N128 3.47 9.07 17.28; C129 4.90 8.77 17.16; H130 3.15 7.84 18.98; H131 1.69 8.23 18.05; H132 2.85 7.06 17.41; H133 5.41 9.56 16.60; H134 5.05 7.83 16.61; H135 5.38 8.67 18.14; C136 2.04 12.39 20.18; N137 1.75 11.43 19.13; C138 0.55 10.68 19.44; H139 2.93 12.98 19.93; H140 2.21 11.89 21.14; H141 1.20 13.09 20.32; H142 0.30 9.98 18.64; H143 0.67 10.09 20.37; H144 -0.32 11.34 19.59; C145 -0.20 11.73 16.17; N146 0.89 10.74 16.06; C147 0.30 9.41 15.85; H148 0.20 12.72 16.38; H149 -0.76 11.78 15.22; H150 -0.89 11.45 16.97; H151 1.07 8.66 15.69; H152 -0.32 9.11 16.70; H153 -0.35 9.42 14.96", "the path's end": "B111 1.98 11.11 15.00; O112 2.40 12.45 15.42; O115 3.14 10.16 14.94; H116 5.52 9.08 15.41; Zr117 3.10 9.48 16.84; C118 3.77 9.90 19.72; N119 3.45 10.61 18.50; C120 3.58 12.04 18.64; H121 4.77 10.17 20.09; H122 3.05 10.12 20.53; H123 3.77 8.81 19.56; H124 2.90 12.42 19.41; H125 3.35 12.54 17.70; H126 4.60 12.32 18.94; C127 5.93 7.77 16.88; N128 5.44 9.09 16.43; C129 6.32 10.17 16.92; H130 5.80 7.69 17.96; H131 5.35 6.99 16.39; H132 6.99 7.64 16.64; H133 5.99 11.13 16.52; H134 7.36 10.00 16.62; H135 6.27 10.20 18.02; C136 2.15 6.83 18.35; N137 2.52 7.55 17.15; C138 2.37 6.71 15.97; H139 2.16 7.49 19.23; H140 2.83 5.99 18.54; H141 1.14 6.42 18.26; H142 2.66 7.24 15.06; H143 3.00 5.81 16.03; H144 1.33 6.38 15.84; C145 0.36 11.40 17.01; N146 1.12 10.46 16.17; C147 0.20 9.43 15.66; H148 1.02 12.17 17.40; H149 -0.43 11.89 16.43; H150 -0.11 10.87 17.85; H151 0.73 8.76 14.97; H152 -0.20 8.83 16.48; H153 -0.63 9.88 15.10"}, "notes_on_the_results": {"doubts": ["Another proposed path, which might be lower, came to nothing in DFT. It reacted in another way first."]}, "run_times": ["search for the lowest product with the learned potential PET-MAD and D3(BJ), 4 runs (116 to 153 atoms): 471 to 1,001 s each on 16 vCPUs (AMD EPYC).", "first guesses at the step's saddles with the learned potential PET-MAD and D3(BJ), 4 runs (116 to 153 atoms): 339 to 905 s each on 16 vCPUs (AMD EPYC).", "relaxations with a learned potential, and not DFT, 5 runs (114 to 153 atoms): 33 to 71 s each on one shared H100.", "checks of the proposed structures with the learned potential PET-MAD and D3(BJ), 5 runs (116 to 153 atoms): 45 to 626 s each on 8 vCPUs (AMD EPYC, Intel Xeon).", "search for the step's paths with the learned potential PET-MAD and D3(BJ) (153 atoms): 9,637 s on 16 vCPUs (AMD EPYC).", "searches for saddles and their ends with a learned potential, and not DFT, 3 runs (153 atoms): 53 to 303 s each on one shared H100.", "single points of a molecule or a capped cluster in HSE06-D3(BJ), ωB97M-V, r²SCAN+rVV10, in a triple-zeta basis, in PySCF, 2 runs (7 to 10 atoms): 27 to 35 s each on 8 vCPUs (AMD EPYC).", "single points of a molecule or a capped cluster in HSE06-D3(BJ), ωB97M-V, r²SCAN+rVV10, in a triple-zeta basis, in PySCF, 5 runs (34 to 44 atoms): 355 to 567 s each on 16 vCPUs (AMD EPYC, Intel Xeon)."]}